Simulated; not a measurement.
{"formula": "Cs4AmO4", "space_group": "C2/m", "property": "relaxed structure and formation energy", "method": {"name": "r²SCAN", "program": "dft", "known_error": "On compounds of Pa to Cm in our tests, with or without rVV10, it missed over 50 measured formation enthalpies by 0.07 to 0.08 eV per atom and 147 volumes by 2.2% on average."}, "notes": ["DFT took every step of the relaxation. No distortion of lower symmetry was looked for, except any that an order of spins or orbitals brings, so the crystal may be unstable against one.", "The values with spin–orbit coupling rest on a further run, with no atom moved and the spins started along c. All the others leave it out. With Pa to Cm we haven't tested the coupling's effect on the formation energy against measurement, and it can differ much between functionals and between programs.", "The hull is built from a list of measured and predicted phases of these elements, in the same method. Most of those were relaxed by a learned potential and then loosely by DFT, which in a few left the potential's cell as it was.", "In our tests the cohesive energies of Th to Cm missed by up to 1 eV per atom.", "The density takes Am's mass number as 243.", "A label such as Cs1 counts that element's sites, in the structure's order.", "The formation energy is relative to bcc Cs, distorted double hcp Am (antiferromagnetic in r²SCAN, unlike the real metal) and O₂ molecules.", "Our list of phases has no other structure of this formula, so none was compared.", "Nearly all the compounds of Am from which the hull is built are copies of like elements' compounds, so a missing competing phase is likelier than usual.", "A partly filled 5f shell has several states in r²SCAN, and a calculation can end in one that is up to 0.1 eV per atom above the lowest, with another gap and another ranking of the magnetic orders. In our tests against measurement, r²SCAN bound trivalent americium too weakly, by about 0.8 eV for each Am atom, and tetravalent by 0.4. So it can make americium divalent where it really isn't.", "The moments on americium are the spins alone, without the orbital moment, which opposes the spin and is usually as large or larger. The real moments on americium, and their order, may be quite different, or they may vanish.", "Americium has no stable isotope, so this crystal is radioactive.", "r²SCAN can choose the wrong magnetic order, or give one to a crystal that really has none."], "caution": "Some of these results are doubtful; see the notes after them.", "values": {"formation_energy_eV_per_atom": -1.857, "energy_above_hull_meV_per_atom": 0, "cohesive_energy_eV_per_atom": 3.68, "band_gap_eV": 0.33, "gap_is_direct": false, "least_direct_gap_eV": 0.75, "density_g_per_cm3": 6.19, "volume_Å3_per_atom": 25.0, "magnetic_order": "ferromagnetic", "kind_of_order_is_decided_in_this_method": false, "net_moment_μB_per_formula_unit": 5.0, "formation_energy_with_spin_orbit_eV_per_atom": -1.903, "band_gap_with_spin_orbit_eV": 0.39, "dimensions_of_bonding": 3, "is_polar": false, "nearest_neighbours_Å": {"Am–O": 2.16, "Cs–O": 2.74}, "neighbours": {"Cs1": "5 O (1 at 2.80, 2 at 2.90 and 2 at 3.36 Å)", "Cs2": "4 O (2 at 2.74, 1 at 2.80 and 1 at 3.69 Å) [CsO₄, all to one side, with angles of 70, 87, 103 and 170°; 1 more O at 4.34 Å]", "Am": "6 O (2 at 2.16 and 4 at 2.37 Å) [AmO₆ octahedron, angles 74 to 106°]", "O1": "1 Am at 2.16 Å and 5 Cs (2 at 2.74, 2 at 2.90 and 1 at 3.69 Å)", "O2": "2 Am at 2.37 Å (106° apart) and 4 Cs (2 at 2.80 and 2 at 3.36 Å)"}, "shortest_distances_of_other_pairs_Å": {"Cs–Cs": 3.77, "Am–Am": 3.77, "Cs–Am": 3.85}, "lowest_mixture_of_other_formulas": [{"formula": "Cs2AmO3", "space_group": "Cmc2_1", "share_of_atoms": 0.667, "formation_energy_eV_per_atom": -2.199, "structure_is_by_analogy": true}, {"formula": "Cs2O", "space_group": "R-3m", "share_of_atoms": 0.333, "formation_energy_eV_per_atom": -1.115, "structure_is_from": "the Materials Project"}], "energy_above_that_mixture_meV_per_atom": -19}, "structure": {"cell": {"a": 13.779, "b": 3.767, "c": 10.141, "beta": 121.23}, "sites": [["Cs", "4i", 0.2089, 0, 0.8093], ["Cs", "4i", 0.403, 0, 0.6201], ["Am", "2a", 0, 0, 0], ["O", "4i", 0.1483, 0, 0.2297], ["O", "4i", 0.4301, 0, 0.0661]], "relaxed_in": "r²SCAN", "before_relaxation": {"source": "a guess, made by putting other elements into another crystal's structure, with its cell estimated from like compounds, by learned potentials and a fit to DFT's volumes", "space_group": "C2/m", "cell": {"a": 13.619, "b": 3.695, "c": 10.328, "beta": 120.23}, "sites": [["Cs", "4i", 0.2082, 0, 0.8151], ["Cs", "4i", 0.4032, 0, 0.6297], ["Am", "2a", 0, 0, 0], ["O", "4i", 0.1479, 0, 0.2234], ["O", "4i", 0.4286, 0, 0.0672]]}}, "notes_on_the_results": {"notes": ["Through its 6 O, Am shares edges with 2 Am. That count leaves out Cs.", "The strongest bonds, judged by their lengths, form a three-dimensional network, which would be layers without the Cs–O bonds of 3.69 Å or more.", "The relaxed crystal is itself among the listed phases, one built by analogy with a form of Cs₄CeO₄.", "The magnetic order is undecided, since the lowest states are too close to rank with confidence.", "The band gap is indirect, from Γ to a point near k = (0, 0.48, 0). Both edges of the gap belong to the majority spin. The least direct gap within one spin lies at Γ. r²SCAN puts the filled 5f levels of americium too high and the empty ones too low, so the real gap may be much wider than r²SCAN's, as it was by 1.5 to 2 eV in our tests of three dioxides. Here k is in the reciprocal axes of the conventional cell."]}, "run_times": {"relaxation_and_ground_state": ["r²SCAN single point, 4 runs (9 atoms, spin-polarised): from 30 s (54 k-points, light settings) to 54 s (80 k-points, light settings) on 4 vCPUs (Intel Xeon), summing to 2.6 min.", "r²SCAN single point, 8 runs (spin-polarised): from 20 s (18 atoms, 40 k-points, light settings) to 53 s (9 atoms, 240 k-points) on 16 vCPUs (Intel Xeon), summing to 5.0 min.", "r²SCAN relaxation (9 atoms, 108 k-points, spin-polarised, 9 steps): 91 s on 16 vCPUs (Intel Xeon).", "r²SCAN single point with band energies, 2 runs (9 atoms, 240 k-points, spin-polarised): 36 s (bands at 37 k-points) and 91 s (bands at 158 k-points) on 16 vCPUs (Intel Xeon).", "r²SCAN single point with band energies (9 atoms, 54 k-points, bands at 16 k-points, spin-polarised): 63 s on 4 vCPUs (Intel Xeon).", "r²SCAN+SOC single point with band energies (9 atoms, 54 k-points, bands at 16 k-points): 58 s on 16 vCPUs (Intel Xeon).", "Together these used 2.8 vCPU-hours."]}}